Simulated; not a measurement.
{"formula": "Zr3Co2Ru", "space_group": "Cmmm", "property": "optical response and colour of a metal", "method": {"name": "r²SCAN", "program": "dft", "known_error": "In our tests on 21 metals, its reflectance near 633 nm missed the measured one by 4 percentage points in the median, but by 19 to 28 in copper, TiN and AuAl₂, and in an earlier test by 38 in VN."}, "notes": ["The spectrum is that of independent particles, without local fields or spin–orbit coupling. The free electrons' damping isn't calculated, but taken as 0.1 eV. The transitions between bands are smeared by 0.1 eV, and their lifetimes, which would smooth peaks and dips, are left out.", "A reflectance is a flat surface's at normal incidence, and the colour is that of its mirror reflection in daylight. They and ε are means over polarisations. The film is free-standing and has that mean ε, and the sunlight is AM1.5G. The sphere is far smaller than the wavelength, and a value for a range is a mean over photon energy. The dip is the lowest clear local minimum from 390 to 750 nm, and its place is only rough.", "These are the figures of the magnetic order that is given, and can change much with that order. The plasma energy and colour can be far off if the moments are false.", "The lowest plasmon is taken as the first energy at which ε₁ rises through zero with an ε₂ under 2, or under 5 if that zero is sharp. The strongest peak of energy loss can lie far higher. Over 8 eV ε₁ often grazes zero, so the plasmon can be many eV wide, and another zero could have counted. Its energy hasn't been tested against measurement.", "The remaining notes are on the crystal's structure and ground state.", "r²SCAN puts the magnetic metals Cr, Fe and Co too low in energy beside many of their compounds, so one that has been made can seem unstable, most of all where that element is among its competing phases.", "r²SCAN can give a metal moments that are too large, or that the real one lacks, and can choose the wrong order."], "values": {"unscreened_plasma_energy_of_free_electrons_eV": 4.55, "least_unscreened_plasma_energy_over_polarisations_eV": 4.08, "polarisation_of_plasmon_and_onset": "along a", "lowest_plasmon_eV": 13.57, "interband_onset_eV": null, "reflectance_percent": {"450 nm": 51, "550 nm": 49, "633 nm": 48, "650 nm": 48}, "permittivity_at_633_nm": {"ε1": 9.6, "ε2": 20}, "dip_in_reflectance": {"wavelength_nm": 720, "reflectance_percent": 48}, "interband_ε2": {"0.5 eV": 37, "0.75 eV": 21, "1 eV": 18, "1.25 eV": 17, "1.5 eV": 18, "2 eV": 19, "3 eV": 20, "5 eV": 13}, "colour_CIELAB": {"L*": 76, "a*": 0, "b*": -2, "C*": 2}, "sunlight_absorbed_by_an_opaque_piece_percent": 47, "daylight_through_a_10_nm_film_percent": 21, "width_of_hyperbolic_range_eV": 0.0, "absorption_of_a_small_sphere_in_water_um2_per_um3": {"400 to 700 nm": 10, "700 to 1350 nm": 6.1}, "mean_interband_ε2_from_800_to_2500_nm": 21}, "structure": {"cell": {"a": 4.573, "b": 13.736, "c": 3.215}, "sites": [["Zr", "2a", 0, 0, 0], ["Zr", "4i", 0, 0.3315, 0], ["Co", "4j", 0, 0.1661, 0.5], ["Ru", "2c", 0.5, 0, 0.5]], "relaxed_in": "r²SCAN", "starting_structure": "a calculated one from the Alexandria database"}, "ground_state": {"method": "r²SCAN", "program": "dft", "energy_above_hull_meV_per_atom": 8, "magnetic_order": "ferromagnetic"}, "notes_on_the_results": {"notes": ["The free electrons' plasma energy is 4.55 eV (4.8 along a, 4.1 along b and 4.8 along c). The plasmon is given for light polarised along a, where the crystal conducts best. That polarisation's ε₁ first rises through zero at 1.12 eV, but with an ε₂ of 18 that is too damped to count as a plasmon. The lowest zero that is sharp, or has little loss, is the plasmon at 13.57 eV.", "Up to 8 eV, the mean ε₂ of the transitions between bands has a local peak of 21 at 2.5 eV. For light polarised along a, the ε₂ of the transitions between bands is already over 1 at 0.3 eV, the lowest energy that is looked at, so no onset is given. A clear window, in which it stays under 1 just above the plasmon, is looked for only where the plasmon lies under 5 eV.", "At 633 nm, depending on the polarisation, it reflects 49% along a, 48% along b and 47% along c, a contrast of 2 points.", "The absorption of a small sphere of it in water has no strong, clear peak between 0.5 and 5 eV, but rises to 41 μm² per μm³ by 5 eV. The sphere's plasmon needs ε₁ near −3.5 and a small ε₂."]}, "run_times": {"this_property": ["r²SCAN single point with independent-particle optics (6 atoms, 864 k-points, 432-point k-mesh for the optics, 107 bands, k·p interpolation between the k-points, spin-polarised): 2.1 min on 4 vCPUs (Intel Xeon)."]}}